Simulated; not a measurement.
{"formula": "MgCoCu", "space_group": "Imma", "property": "electric field gradients and quadrupole couplings", "method": {"name": "r²SCAN", "program": "dft", "known_error": "In our tests on 74 crystals, none a known magnet or with a U, 83 quadrupole couplings lay typically 10% from the measured ones, but small ones can be far off, and in four salts with nearly degenerate d orbitals Fe's Mössbauer splittings were mostly 1.6 to 3 times too large."}, "notes": ["The gradients are for atoms at rest. Vzz is the tensor's principal value of largest size. A coupling is the size of eQVzz/h, for the isotope's tabulated quadrupole moment Q (Stone, IAEA, INDC(NDS)-0833, 2021).", "The gradients are those of the magnetic state, whose order, uneven filling of the orbitals or slight distortion can give a site a gradient or an asymmetry that the structure's symmetry forbids. Where it makes a site's atoms differ, the largest is given. An NQR line leaves out the hyperfine field of that order, which would split it.", "The remaining notes are on the crystal's structure and ground state.", "r²SCAN puts the magnetic metals Cr, Fe and Co too low in energy beside many of their compounds, so one that has been made can seem unstable, most of all where that element is among its competing phases.", "r²SCAN can give a metal moments that are too large, or that the real one lacks, and can choose the wrong order."], "caution": "Some of these results are doubtful; see the notes after them.", "structure": {"cell": {"a": 4.775, "b": 5.009, "c": 6.898}, "sites": [["Mg", "4e", 0, 0.25, 0.6202], ["Co", "4c", 0.25, 0.25, 0.25], ["Cu", "4a", 0, 0, 0]], "relaxed_in": "r²SCAN", "starting_structure": "a calculated one from the Alexandria database"}, "values": {"sites": {"Mg": {"Vzz_1e21_V_per_m2": -0.74, "asymmetry": 0.4, "isotope": "25Mg", "quadrupole_coupling_size_MHz": 3.58, "highest_NQR_line_MHz": 1.04}, "Co": {"Vzz_1e21_V_per_m2": 3.51, "asymmetry": 0.78, "isotope": "59Co", "quadrupole_coupling_size_MHz": 35.6, "highest_NQR_line_MHz": 7.14}, "Cu": {"Vzz_1e21_V_per_m2": -6.23, "asymmetry": 0.05, "Vzz_axis": "at 34° to its shortest bond (to Co)", "isotope": "63Cu", "quadrupole_coupling_size_MHz": 33.2, "highest_NQR_line_MHz": 16.6}}}, "ground_state": {"method": "r²SCAN", "program": "dft", "energy_above_hull_meV_per_atom": 101, "magnetic_order": "antiferromagnetic"}, "notes_on_the_results": {"notes": ["Among the atoms of Cu, Vzz lies along 2 different directions.", "By Löwdin's projections, Cu's d orbitals hold 9.78 electrons, and dxy + dx²−y² − (dxz + dyz)/2 − dz² is +0.05, with z along the axis of Vzz. These counts move charge from anions to cations, so they compare only between sites with like neighbours, and to about 0.03 electron. A positive imbalance makes Vzz more positive, but uneven p orbitals, which aren't counted, often outweigh it.", "At Mg and Co, a coarser mesh of k-points may change the gradient by up to a quarter, or by 0.04 × 10²¹ V/m² where it is small."]}, "run_times": {"this_property": ["r²SCAN single point with electric field gradients, 2 runs (12 atoms, spin-polarised): 56 s (490 k-points) and 95 s (1,120 k-points) on 16 vCPUs (Intel Xeon).", "r²SCAN single point (12 atoms, 490 k-points, spin-polarised): 23 s on 16 vCPUs (AMD EPYC).", "Together these used 46 vCPU-minutes."]}}